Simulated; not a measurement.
{"formula": "FrRh(SO4)2", "space_group": "P-1", "property": "band gap", "method": {"name": "HSE06, without phonons or spin–orbit coupling, but for the values that name the coupling", "program": "dft", "known_error": "In our tests on 13 compounds of Ru, Rh or Os without moments, to which it gave under 2.3 eV, HSE06's gap was always wider than the measured one, by 0.35 eV on average."}, "notes": ["If this gap lies between the filled and the empty d levels of Rh, excitations within that shell can absorb light far below it.", "The change that spin–orbit coupling makes to the gap is from HSE06 made self-consistent with it.", "Coordinates of k are in the reciprocal axes of the conventional cell.", "The remaining notes are on the crystal's structure and ground state.", "Nearly all the compounds of Fr from which the hull is built are copies of like elements' compounds, so a missing competing phase is likelier than usual."], "structure": {"cell": {"a": 4.806, "b": 4.908, "c": 8.983, "alpha": 74.57, "beta": 78.16, "gamma": 63.66}, "sites": [["Fr", "1a", 0, 0, 0], ["Rh", "1h", 0.5, 0.5, 0.5], ["S", "2i", 0.1776, 0.2203, 0.3258], ["O", "2i", 0.1676, 0.5881, 0.6855], ["O", "2i", 0.2239, 0.8872, 0.3576], ["O", "2i", 0.2746, 0.2678, 0.4589], ["O", "2i", 0.3355, 0.3002, 0.1764]], "relaxed_in": "r²SCAN", "starting_structure": "a guess, made by putting other elements into another crystal's structure, with its cell estimated from like compounds, by learned potentials and a fit to DFT's volumes"}, "values": {"band_gap_eV": 3.6, "gap_type": "indirect", "valence_top_at": "zone-boundary point k = (0.5, 0.5, 0.5)", "conduction_bottom_at": "zone-boundary point k = (0.5, 0, 0.5)", "least_direct_gap_eV": 3.8, "least_direct_gap_at": "zone-boundary point k = (0, 0.5, 0.5)", "band_gap_with_spin_orbit_eV": 3.61, "least_direct_gap_with_spin_orbit_eV": 3.8}, "ground_state": {"method": "r²SCAN", "program": "dft", "energy_above_hull_meV_per_atom": 0, "band_gap_eV": 2.04, "band_gap_with_spin_orbit_eV": 2.04, "magnetic_order": "none"}, "run_times": {"this_property": ["HSE06 single point with band energies, 2 runs (12 atoms): 11 s (24 k-points, bands at 1 k-point) and 20 s (60 k-points, bands at 9 k-points) on 16 vCPUs (AMD EPYC).", "HSE06+SOC single point with band energies (12 atoms, 24 k-points, bands at 1 k-point): 4.3 min on 32 vCPUs (AMD EPYC).", "Together these used 2.4 vCPU-hours."]}}